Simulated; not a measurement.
{"formula": "CaCuScTe2S", "space_group": "Cmcm", "property": "relaxed structure and formation energy", "method": {"name": "r²SCAN", "program": "dft", "known_error": "On compounds other than oxides and halides in our tests, it missed measured formation enthalpies by 0.06 eV per atom and volumes by 1.6% on average. Its competing phases and elements may have used any of our builds. Put on one zero, their energies agreed within 0.13 meV per atom in nine of ten, but about one magnetic run in fifty ended in another state."}, "notes": ["A learned potential took the relaxation's first steps, and DFT finished it. No distortion of lower symmetry was looked for, except any that an order of spins or orbitals brings, so the crystal may be unstable against one.", "The values with spin–orbit coupling rest on a further run, with no atom moved. All the others leave it out.", "The hull is built from a list of measured and predicted phases of these elements, in the same method. Most of those were relaxed by a learned potential and then loosely by DFT, which in a few left the potential's cell as it was.", "In our tests the cohesive energies of 22 transition metals missed by 0.4 eV per atom on average, and a compound carries its elements' errors in proportion.", "Our list of phases has no other structure of this formula, so none was compared.", "r²SCAN puts Cu's and Ag's filled d levels too high, so such a compound's gap is typically 0.6 to 1.1 eV too narrow, and can close.", "With spin–orbit coupling a gap in r²SCAN is usually too narrow, so it needn't be nearer the real one than the gap without."], "caution": "Some of these results are doubtful; see the notes after them.", "values": {"formation_energy_eV_per_atom": -1.401, "energy_above_hull_meV_per_atom": 70, "cohesive_energy_eV_per_atom": 4.32, "band_gap_eV": 0.5, "gap_is_direct": false, "least_direct_gap_eV": 0.82, "density_g_per_cm3": 5.11, "volume_Å3_per_atom": 23.63, "magnetic_order": "none", "formation_energy_with_spin_orbit_eV_per_atom": -1.394, "band_gap_with_spin_orbit_eV": 0.39, "least_direct_gap_with_spin_orbit_eV": 0.71, "dimensions_of_bonding": 3, "is_polar": false, "nearest_neighbours_Å": {"Cu–S": 2.34, "Cu–Te": 2.61, "Sc–S": 2.7, "Ca–S": 2.92}, "neighbours": {"Ca": "2 S at 2.92 Å (88° apart), 1 Cu at 3.28 Å and 6 Te (2 at 3.32 and 4 at 3.35 Å)", "Cu": "2 S at 2.34 Å (119° apart), 2 Te at 2.61 Å and 4 Sc at 3.24 Å [CuS₂Te₂ tetrahedron, angles 94 to 119°]", "Sc": "2 S at 2.70 Å, 4 Te at 2.91 Å and 4 Cu at 3.24 Å [ScS₂Te₄ octahedron]", "Te": "1 Cu at 2.61 Å, 2 Sc at 2.91 Å and 3 Ca (1 at 3.32 and 2 at 3.35 Å)", "S": "2 Cu at 2.34 Å (119° apart), 2 Sc at 2.70 Å and 2 Ca at 2.92 Å"}, "lowest_mixture_of_other_formulas": [{"formula": "CaTe", "space_group": "Fm-3m", "share_of_atoms": 0.333, "formation_energy_eV_per_atom": -1.925, "structure_is_from": "the Materials Project"}, {"formula": "Sc2S3", "space_group": "Fddd", "share_of_atoms": 0.278, "formation_energy_eV_per_atom": -2.197, "structure_is_from": "the Materials Project"}, {"formula": "Cu7Te4", "space_group": "P-3m1", "share_of_atoms": 0.229, "formation_energy_eV_per_atom": -0.081, "structure_is_from": "OQMD"}, {"formula": "Sc2Te3", "space_group": "Fddd", "share_of_atoms": 0.139, "formation_energy_eV_per_atom": -1.443, "structure_is_from": "the Materials Project"}, {"formula": "Cu", "share_of_atoms": 0.021}], "energy_above_that_mixture_meV_per_atom": 70}, "structure": {"cell": {"a": 4.045, "b": 13.871, "c": 10.107}, "sites": [["Ca", "4c", 0, 0.2793, 0.25], ["Cu", "4c", 0, 0.5159, 0.25], ["Sc", "4a", 0, 0, 0], ["Te", "8f", 0, 0.3557, 0.5614], ["S", "4c", 0, 0.9307, 0.25]], "relaxed_in": "r²SCAN", "before_relaxation": {"source": "a calculated one from the Open Quantum Materials Database", "space_group": "Cmcm", "cell": {"a": 4.013, "b": 13.947, "c": 10.059}, "sites": [["Ca", "4c", 0, 0.2772, 0.25], ["Cu", "4c", 0, 0.515, 0.25], ["Sc", "4a", 0, 0, 0], ["Te", "8f", 0, 0.3544, 0.5606], ["S", "4c", 0, 0.9287, 0.25]]}}, "notes_on_the_results": {"notes": ["With a gap as narrow as this crystal's, r²SCAN can put the wrong valley lowest, as it does in Ge.", "Through its 6 Te and 2 S, Ca shares faces with 2 Ca, edges with 4 Ca, 3 Cu and 6 Sc, and corners with 4 Cu and 4 Sc. Through its 2 Te and 2 S, Cu shares edges with 3 Ca and 4 Sc, and corners with 4 Ca and 2 Cu (Cu–S–Cu 119°). Through its 4 Te and 2 S, Sc shares edges with 6 Ca, 4 Cu and 2 Sc, and corners with 4 Ca and 2 Sc (Sc–S–Sc 138°).", "The formation energy is relative to fcc Ca, fcc Cu, hcp Sc (ferromagnetic in r²SCAN, unlike the real metal; the moments lower that metal by about 40 meV per Sc atom), trigonal Te and orthorhombic S₈.", "No moments survive from a start with parallel spins.", "The band gap is indirect, from Γ to the zone-boundary point k = (0, 1, 0). The least direct gap lies at Γ. Here k is in the reciprocal axes of the conventional cell."]}, "run_times": {"relaxation_and_ground_state": ["The learned potential PET-MAD, first guess at the structure, which DFT may not use (12 atoms): 14 s on 4 vCPUs (AMD EPYC).", "r²SCAN single point, 4 runs (12 atoms): from 12 s (40 k-points) to 27 s (192 k-points) on 4 vCPUs, summing to 75 s.", "r²SCAN relaxation (12 atoms, 80 k-points, 5 steps): 12 s on 16 vCPUs (AMD EPYC).", "r²SCAN single point with band energies (12 atoms, 96 k-points, bands at 99 k-points): 14 s on 16 vCPUs (AMD EPYC).", "r²SCAN single point with band energies (12 atoms, 96 k-points, bands at 8 k-points): 17 s on 4 vCPUs (AMD EPYC).", "r²SCAN+SOC single point with band energies, 2 runs (12 atoms, 40 k-points): 14 s (bands at 10 k-points) and 18 s (with a search for the band edges over many further k-points) on 16 vCPUs (AMD EPYC).", "Together these used 23 vCPU-minutes."]}}